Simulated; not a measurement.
{"formula": "Pr3Ga3Ge2O10S3", "space_group": "P-62c", "property": "relaxed structure and ground state", "method": {"name": "revPBE", "program": "our DFT code", "in_general": "The crystal is relaxed with density functional theory in our DFT code, a plane-wave PAW code, using revPBE, a GGA functional, with spin. DFT starts from a learned potential's guess (PET-MAD or PET-OMat) where that lies near the starting structure, and from the starting structure too where the guess goes far. A few collinear magnetic orders are tried wherever a moment survives, and the relaxation keeps the starting symmetry unless such an order lowers it. All this is at 0 K, for perfectly ordered crystals, without zero-point energy, spin–orbit coupling, a Hubbard U or long-range dispersion forces.", "caveats": ["Holding 4f in the core can leave false steps in formation energy against La and Lu, which keep it in the valence. We haven't measured them in revPBE. A frozen 4f shell overstates the lanthanides' contraction. In our r²SCAN tests against measured cells, insulators' volumes were typically 2% too large with Pr or Nd and 1 to 2% too small with Dy to Tm, against 0.5% too large with Y, La or Lu.", "Pr's filled 4f level can really lie above the anions' bands, and narrow the gap greatly. Pr₂O₃'s measured optical gap is 3.9 eV (quoted by Boust et al., arXiv:2110.00400), while in our test HSE06 gave 5.3 with that shell frozen.", "The starting structure is from Yan et al., Dalton Transactions, 2025, doi:10.1039/d5dt01100k, with one misprinted coordinate corrected.", "Our PAW files hold the 4f electrons of Pr in the core, as those of a trivalent ion, so its 4f moments and levels are left out unless a method treats that shell by name."]}, "notes": ["Pr is calculated as trivalent, with its 4f electrons held in the core, so their moment and levels are left out. Its PAW file is pslibrary's, regenerated by Quantum ESPRESSO 7.5's atomic code with an added f projector that was set by agreement with VASP."], "structure": {"cell": {"a": 10.309, "c": 7.516}, "sites": [["Pr", "6h", 0.0297, 0.3884, 0.25], ["Ga", "6g", 0.8122, 0, 0], ["Ge", "4f", "1/3", "2/3", 0.0076], ["O", "2c", "1/3", "2/3", 0.25], ["O", "6g", 0.1785, 0, 0], ["O", "12i", 0.1587, 0.5064, 0.5357], ["S", "6h", 0.0243, 0.6986, 0.25]], "relaxed_in": "revPBE", "starting_structure": "a measured one, from a paper's table", "before_relaxation": {"space_group": "P-62c", "cell": {"a": 10.092, "c": 7.425}, "sites": [["Pr", "6h", 0.0239, 0.3814, 0.25], ["Ga", "6g", 0.8094, 0, 0], ["Ge", "4f", "1/3", "2/3", 0.0114], ["O", "2c", "1/3", "2/3", 0.25], ["O", "6g", 0.1764, 0, 0], ["O", "12i", 0.16, 0.5033, 0.5342], ["S", "6h", 0.0163, 0.6903, 0.25]]}}, "values": {"volume_Å3_per_atom": 16.47, "density_g_per_cm3": 4.96, "formation_energy_eV_per_atom": -1.971, "band_gap_eV": 3.03, "magnetic_order_without_4f_moments": "none"}, "notes_on_the_results": {"notes": ["Relaxed Pr₃Ga₃Ge₂O₁₀S₃: space group P-62c, 42 atoms in the primitive cell, 16.47 Å³ per atom, 4.96 g/cm³", "Neighbours: Pr has 7 O at 2.39 to 3.01 Å and 2 S at 3.17 and 3.23 Å. Ga has 2 O at 1.89 Å (115° apart) and 2 S at 2.29 Å [GaO₂S₂ tetrahedron, angles 103 to 115°]. Ge has 4 O (3 at 1.76 and 1 at 1.82 Å) [GeO₄, with angles of 101 and 117°]. O1 has 2 Ge at 1.82 Å (180° apart) and 3 Pr at 3.01 Å. O2 has 2 Ga at 1.89 Å (125° apart) and 2 Pr at 2.76 Å. O3 has 1 Ge at 1.76 Å and 2 Pr at 2.39 and 2.50 Å. S has 2 Ga at 2.29 Å (110° apart) and 2 Pr at 3.17 and 3.23 Å. The shortest Ga–Ga distance is 3.35 Å, Pr–Ge 3.52 Å, Ge–Ge 3.64 Å, Pr–Ga 3.72 Å and Pr–Pr 3.80 Å.", "Formation energy: −1.971 eV per atom, from double hcp Pr (space group P6_3/mmc), α-Ga (space group Cmce), Ge (space group Fd-3m), O₂ molecules and orthorhombic S₈ (space group Fddd).", "Holding 4f in the core can leave false steps in formation energy against La and Lu, which keep it in the valence. We haven't measured them in revPBE. A frozen 4f shell overstates the lanthanides' contraction. In our r²SCAN tests against measured cells, insulators' volumes were typically 2% too large with Pr or Nd and 1 to 2% too small with Dy to Tm, against 0.5% too large with Y, La or Lu. Pr's filled 4f level can really lie above the anions' bands, and narrow the gap greatly. Pr₂O₃'s measured optical gap is 3.9 eV (quoted by Boust et al., arXiv:2110.00400), while in our test HSE06 gave 5.3 with that shell frozen.", "Magnetism: no moments survive from a start with parallel spins. Pr's 4f moment is left out, since its 4f electrons are held in the core.", "Band gap (revPBE): 3.03 eV. Whether it is direct is left open, since the calculated cell is nearly 2 copies of a smaller one, whose bands it folds together."]}, "run_times": {"this_calculation": ["The learned potential PET-OMat, first guess at the structure, which DFT may not use (42 atoms): 14 s on 4 vCPUs (AMD EPYC).", "Our DFT code, revPBE single point, 2 runs (42 atoms): 76 s (80 k-points) and 99 s (3×3×3 k-mesh, spin-polarised) on 4 vCPUs (AMD EPYC).", "Our DFT code, revPBE relaxation (42 atoms, 3×3×3 k-mesh, 8 steps): 99 s on 16 vCPUs (AMD EPYC).", "Our DFT code, revPBE single point with band energies, 2 runs (42 atoms, 3×3×3 k-mesh): 36 s (bands at 12 k-points) and 47 s (bands at 24 k-points) on 16 vCPUs (Intel Xeon).", "Together these used 61 vCPU-minutes."]}}